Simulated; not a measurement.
{"formula": "K2AgSb3O9", "space_group": "Pn-3", "property": "point defect", "of": {"defect": "interstitial O"}, "method": {"name": "HSE06 supercell at one k-point, with the atoms held where r²SCAN left them after a search in PBEsol, and corrected for its size", "program": "VASP 6.6.1, with our DFT code for the band gap and the permittivities, and pydefect 0.10.1 for the correction"}, "notes": ["Each charge's spin was chosen at a k-point that splits degenerate levels, and in PBEsol unless another came close there, so a higher one may be the true one. Only its likeliest places were calculated, so a lower one may have been missed. Only the nearest neighbours are listed, so longer bonds may be left out.", "The remaining notes are on the crystal's structure and ground state.", "r²SCAN puts Cu's and Ag's filled d levels too high, so such a compound's gap is typically 0.8 to 1.5 eV too narrow, and can close.", "With spin–orbit coupling a gap in r²SCAN is usually too narrow, so it needn't be nearer the real one than the gap without."], "caution": "Some of these results are doubtful; see the notes after them.", "values": {"host_band_gap_eV": 2.92, "stable_charges": [1, -1], "further_charges_may_be_stable": true, "transition_levels": [{"charges": "+1/-1", "above_valence_band_eV": 1.11, "below_conduction_band_eV": 1.8}]}, "structure": {"origin_choice": 2, "cell": {"a": 9.528}, "sites": [["K", "8e", 0.3976, 0.3976, 0.3976], ["Ag", "4b", 0, 0, 0], ["Sb", "12g", 0.0912, 0.75, 0.25], ["O", "12f", 0.612, 0.25, 0.25], ["O", "24h", 0.0393, 0.0897, 0.7506]], "relaxed_in": "r²SCAN", "starting_structure": "a guess, made by putting other elements into another crystal's structure, and relaxing or resizing it with learned potentials"}, "ground_state": {"method": "r²SCAN", "program": "our DFT code", "energy_above_hull_meV_per_atom": 0, "magnetic_order": "none"}, "notes_on_the_results": {"notes": ["Charges from +2 to −2 were calculated, in a supercell of 60 atoms whose images lie 9.5 Å apart. There, at one mean-value k-point, away from Γ, VASP relaxed 18 defect structures with PBEsol, and then, with r²SCAN, the best at each charge that the defect held. A relaxation stops, often at its first step in the second functional, once it is predicted to gain under 4 meV more in the first or 8 meV in the second, and that gain is counted. One that runs out of steps may have up to 50 meV left. The size correction (after Kumagai and Oba) uses a static permittivity of 9.4.", "VASP then ran HSE06 on five of the defect's structures and on the perfect cell, with the atoms held. Those are the states that were stable in r²SCAN or might become so, and the hybrid hasn't tested any other charge. The valence-band top is the perfect cell's highest level, moved by r²SCAN's step from its k-point to the true top, and the gap of 2.9 eV is HSE06's by our DFT code. These values leave out spin–orbit coupling, which narrows the ground state's gap by 0.10 eV.", "The study in r²SCAN has these doubts. At a charge of +2, but for the move of the valence-band top to HSE06's, holes are bound hardly more deeply than in the perfect crystal, if at all, and may lie on the host. So that charge isn't counted. Whether a charge more positive than +1 is stable isn't known, since that turns on an energy that this method can't give. The hybrid ran only on its structures, so a level beside a charge of +2 isn't settled here either.", "As the Fermi level rises through the gap, the defect's charge goes from +1 to −1. (+1/−1) lies 1.11 eV above the valence-band top and 1.80 eV below the conduction-band bottom. It takes more than one electron at once, but there the charge 0 lies 0.10 eV higher, so near that a negative U isn't shown.", "Counting from the valence-band top, the study from r²SCAN's energies, in the same gap, has (+2/+1) at 0.20 eV; (+1/0) at 1.02 eV; (0/−1) at 1.28 eV. Not all of that study's levels are settled.", "At a charge of −1, with one unpaired electron and 90% of the atoms' spin on one O, it has 1 Ag at 2.25 Å and 4 K at 2.49 to 2.76 Å, and one Ag atom has moved 1.2 Å towards it. At a charge of +1, with one unpaired electron and 72% of the atoms' spin on one O and one Ag, it has 1 O at 1.38 Å.", "At a charge of +1, HSE06 leaves a force of 1.7 eV/Å, net of any in the perfect cell, on an atom, so that state might gain up to some tenths of an eV by relaxing.", "In r²SCAN another spin lay about as low at a charge of 0. The hybrid wasn't run with that spin, so such a charge may be more stable than it seems here.", "HSE06 often makes so wide a gap too narrow, by a few tenths of an eV or, in the widest, by over 2 eV, so levels may lie further from one edge or both than is given, and one just inside the true gap may be missed.", "The remaining notes are on the crystal's structure and ground state.", "The ground state's band edges weren't searched for again with spin–orbit coupling, so its gap with that may be too wide."], "on_the_method": {"known_error": "This sort of defect wasn't checked systematically, but donors' levels deeper than 0.1 eV were 0.3 eV from measured ones on average, and anion vacancies' 0.5 eV."}}, "run_times": {"this_property": ["Our DFT code, r²SCAN single point (60 atoms, 3×3×3 k-mesh): 11 s on 16 vCPUs (Intel Xeon).", "Our DFT code, HSE06 single point (60 atoms, 2×2×2 k-mesh): 3.0 min on 32 vCPUs (Intel Xeon).", "Our DFT code, r²SCAN single point with band energies (60 atoms, 3×3×3 k-mesh, bands at 4 k-points): 13 s on 16 vCPUs (Intel Xeon).", "Our DFT code, r²SCAN DFPT Γ-point phonons, permittivity and Born charges with their ground state (60 atoms, 3×3×3 k-mesh, further k-points of its own for the field's response): 6.6 min on 16 vCPUs (Intel Xeon).", "pydefect, finite-size charge corrections, 19 runs: 2 to 3 s each on 4 vCPUs, summing to 40 s.", "Its runs, timed or not, include those on the perfect crystal, and the semilocal search for the defect's structures."]}}